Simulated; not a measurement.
{"property": "binding energies and charge levels of a defect pair", "host": "crystalline InGaZnO₄, with Ga and Zn ordered in rows", "formula": "InGaZnO4", "space_group": "P2/m", "defect": "a vacancy of O next to a vacancy of O", "symbol": "v_O–v_O", "method": "The defects' values and the gaps are calculated by DFT, and not measured. The main ones are the hybrid HSE06's, with PBE0's and r²SCAN's beside them where those were obtained. The program is the DFT code, a plane-wave PAW code, at 420 eV, with one mean-value k-point in each supercell. In every functional the cell is held at r²SCAN's lattice, and the host's sites and the distances between them are r²SCAN's. At each charge r²SCAN relaxed many starts in the small cell (sites, bonds made or broken, spins and random moves), and the best of those in the main cell. HSE06 then relaxed the best few at the charges that might be stable, with further starts where a carrier might settle on one atom. PBE0, whose gap is wider, relaxed HSE06's lowest states again. Charged cells have Kumagai and Oba's correction (Phys. Rev. B 89, 195205), by our own code, with the static permittivity. Band edges are the perfect crystal's in the same functional, a hybrid's from a coarse mesh plus r²SCAN's change to a fine one, and they aren't shifted to the measured gap. As a check of the size, r²SCAN's lowest structures were relaxed again in the large cell. There is no spin–orbit coupling, dispersion term or vibrational energy. Each run's spin is collinear and fixed. Open shells with no net spin were tried only on dangling bonds in a covalent crystal, or where some moments had turned over by themselves. Holes on separate anions were mostly tried only with parallel spins, so their net spin is undecided.", "known_error": "Against 60 measured levels of pairs, most of them in Si and none a deep one in an oxide, this method's HSE06 missed by 0.09 eV on average and by at most 0.42, so close levels or spins may be in the wrong order, and 14 of the 60 came out metastable or at or beyond a band's edge. Against 18 measured binding energies HSE06 missed by 0.21 eV on average and by at most 0.74, nearly always binding too strongly. Other functionals' values weren't checked against measurements. Levels in wide-gap oxides and nitrides are probably less sure, since they move with the share of exact exchange. The large cell moved about 95% of r²SCAN's levels and bindings by 0.09 eV or less, though it tends to move a layered host's further. Searching 61 defects again, with three times the random moves, found a lower state in HSE06 for 5 of them, by 0.2 to 0.5 eV, and at 7 of 183 stable charges.", "definitions": "The two parts are nearest neighbours of their kinds of site, and an interstitial lies beside its partner or on an atom beside it. A binding energy is the separate parts' energy less the pair's, so it's positive where they attract. At a fixed charge the parts share it in the cheapest way that their counted states allow, which may leave a hole (h⁺) or an electron (e⁻) to the crystal. At a given Fermi level each has its own stable charge, and electrons come and go at that level. A neutral defect is the lowest of its neutral state and its charged ones with their carriers given to the crystal, at the band's edge or self-trapped. Each charge has the lowest sites, shape and spin that were found for it, so a level may join states on unlike sites. Levels are thermodynamic. Stable charges, structures and unlabelled values are HSE06's. A level at or just beyond an edge is of a localised state, and may lie inside the real gap, above all where HSE06's is too narrow. Another functional's values are for the same charges, from its own valence band, and may lie outside its own gap. They're left out where no such state was obtained in it, or its lowest isn't counted. A state isn't counted if a carrier has over 30% of its weight spread on the far half of the atoms, so shallow, hydrogen-like levels are missing, and such a donor or acceptor shows as charged across the gap. Nor is one in which the host breaks down at an extreme charge, by joining its anions with more holes than the parts bring or by further atoms leaving their sites, though most that have a milder charge's shape do count, as do most pairs with v_O at +2. Such states weren't searched in full. A state's energy is its cell's less the perfect cell's, with its electrons exchanged at the valence band's top and no reservoir for its atoms. Its nearest atoms are in Å from its middle. An atom's moment is the spin in its share of the cell, which can be a neighbour's dangling bond's. A small v is a vacancy.", "notes_with_values_in_HSE06_unless_they_name_another_method": ["Some of these results are doubtful; see the notes after them."], "band_gap_eV": {"HSE06": 2.98, "PBE0": 3.68, "r2SCAN": 1.78}, "binding_energies": {"at_fixed_charge": [{"reaction": "v_O(+2) + v_O(+2) → v_O–v_O(+4)", "binding_eV": {"HSE06": -0.51, "PBE0": -0.52, "r2SCAN": -0.55, "r2SCAN_in_the_large_cell": -0.67}}, {"reaction": "v_O(0) + v_O(+2) → v_O–v_O(+2)", "binding_eV": {"HSE06": 0.87, "PBE0": 0.88, "r2SCAN": 0.79, "r2SCAN_in_the_large_cell": 0.74}}, {"reaction": "v_O(0) + v_O(0) → v_O–v_O(0)", "binding_eV": {"HSE06": 0.15, "PBE0": 0.15, "r2SCAN": 0.14, "r2SCAN_in_the_large_cell": 0.13}}], "by_fermi_level_in_HSE06": [{"fermi_level": "the valence band's top", "reaction": "v_O(+2) + v_O(+2) → v_O–v_O(+4)", "binding_eV": {"HSE06": -0.51}}, {"fermi_level": "mid-gap", "reaction": "v_O(+2) + v_O(+2) → v_O–v_O(+4)", "binding_eV": {"HSE06": -0.51}}, {"fermi_level": "the conduction band's bottom", "reaction": "v_O(0) + v_O(0) → v_O–v_O(0)", "binding_eV": {"HSE06": 0.15}}], "between_neutral_defects_in_HSE06": {"binding_eV": {"HSE06": 0.15}, "with_their_carriers_in_the_crystal": []}}, "stable_charges_in_HSE06": [4, 2, 0], "charge_transition_levels": [{"transition": "(+4/+2)", "above_valence_band_eV": {"HSE06": 1.83, "PBE0": 2.21, "r2SCAN": 0.82, "r2SCAN_in_the_large_cell": 0.75}, "below_conduction_band_in_HSE06_eV": 1.15}, {"transition": "(+2/0)", "above_valence_band_eV": {"HSE06": 2.89, "PBE0": 3.28, "r2SCAN": 1.82, "r2SCAN_in_the_large_cell": 1.76}, "below_conduction_band_in_HSE06_eV": 0.1}], "levels_of_metastable_charges_between": [{"transition": "(+4/+3)", "above_valence_band_eV": {"HSE06": 2.23, "r2SCAN": 1.11}, "below_conduction_band_in_HSE06_eV": 0.76}, {"transition": "(+3/+2)", "above_valence_band_eV": {"HSE06": 1.44, "r2SCAN": 0.54}, "below_conduction_band_in_HSE06_eV": 1.54}, {"transition": "(+1/0)", "above_valence_band_eV": {"HSE06": 2.67, "r2SCAN": 1.54}, "below_conduction_band_in_HSE06_eV": 0.32}], "parts_alone": {"v_O": {"stable_charges_in_HSE06": [2, 0], "charge_transition_levels": [{"transition": "(+2/0)", "above_valence_band_eV": {"HSE06": 2.53, "PBE0": 2.91, "r2SCAN": 1.49, "r2SCAN_in_the_large_cell": 1.46}, "below_conduction_band_in_HSE06_eV": 0.46}], "levels_of_metastable_charges_between": [{"transition": "(+2/+1)", "above_valence_band_eV": {"HSE06": 2.71, "PBE0": 3.1, "r2SCAN": 1.68, "r2SCAN_in_the_large_cell": 1.62}, "below_conduction_band_in_HSE06_eV": 0.27}, {"transition": "(+1/0)", "above_valence_band_eV": {"HSE06": 2.34, "PBE0": 2.72, "r2SCAN": 1.31, "r2SCAN_in_the_large_cell": 1.3}, "below_conduction_band_in_HSE06_eV": 0.64}]}}, "states": [{"method": "HSE06", "charge": 4, "stable_for_fermi_levels_eV": [0.0, 1.83], "net_spin_μB": 0, "structure": "A 4-fold site of O is empty. A 4-fold site of O is empty. The two empty sites are 3.34 Å apart. Of the host's other atoms, these have drawn together: In–O from 3.38 to 2.27 Å and In–O from 3.38 to 2.46 Å.", "energy_eV": {"HSE06": 1127.987}, "of_which_Kumagai_Oba_correction_eV": 1.451, "nearest_atoms": ["Zn -0.80 -1.38 2.15", "In 0.98 -2.44 -0.84", "Ga 0.81 1.41 2.30", "In -2.66 -2.52 -1.19", "O 0.73 -0.44 -1.59", "In 2.64 0.42 -1.22", "O -0.66 0.50 1.75", "O 0.82 -2.26 1.60", "In 0.86 3.58 -1.23", "In -1.03 0.58 -1.62", "O -0.80 -3.19 -2.00", "O 0.82 3.23 2.02", "O 2.38 0.50 2.02", "O -2.46 -2.39 2.06", "O 2.42 2.37 -2.11", "O -2.63 -0.64 -2.15", "O -0.74 2.57 -2.09"], "next_state_found": {"method": "HSE06", "higher_by_eV": {"HSE06": 0.19}, "net_spin_μB": 0, "structure": "A 4-fold site of O is empty. A 4-fold site of O is empty. The two empty sites are 3.30 Å apart. Of the host's other atoms, these have drawn together: In–O from 3.38 to 2.32 Å. Of the host's other atoms, these have drawn apart: Ga–O from 1.94 to 2.95 Å."}}, {"method": "HSE06", "charge": 3, "stable_for_fermi_levels_eV": null, "net_spin_μB": 1, "structure": "A 4-fold site of O is empty. A 4-fold site of O is empty. The two empty sites are 2.95 Å apart. Its largest moments, in μB, are 0.22 on In and 0.22 on In.", "energy_eV": {"HSE06": 1130.213}, "of_which_Kumagai_Oba_correction_eV": 0.85}, {"method": "HSE06", "charge": 2, "stable_for_fermi_levels_eV": [1.83, 2.89], "net_spin_μB": 0, "structure": "A 4-fold site of O is empty. A 4-fold site of O is empty. The two empty sites are 2.81 Å apart.", "energy_eV": {"HSE06": 1131.657}, "of_which_Kumagai_Oba_correction_eV": 0.3, "nearest_atoms": ["In 0.78 -1.36 0.13", "In -0.78 1.36 -0.13", "Zn 0.81 0.49 -3.24", "Zn -0.81 -0.49 3.24", "In -2.64 -1.54 -0.14", "In 2.64 1.54 0.14", "O 0.85 -1.35 2.94", "O -0.85 1.35 -2.94", "O -0.91 -2.37 -1.07", "O 0.91 2.37 1.08", "O 2.56 -0.36 1.06", "O -2.56 0.36 -1.06", "O -2.49 -1.45 3.14", "O 2.49 1.45 -3.14", "O 0.74 -1.43 -3.30", "O -0.74 1.44 3.30"], "next_state_found": {"method": "HSE06", "higher_by_eV": {"HSE06": 0.02}, "net_spin_μB": 0, "structure": "A 4-fold site of O is empty. A 4-fold site of O is empty. The two empty sites are 2.86 Å apart."}}, {"method": "HSE06", "charge": 1, "stable_for_fermi_levels_eV": null, "net_spin_μB": 1, "structure": "A 4-fold site of O is empty. A 4-fold site of O is empty. The two empty sites are 2.81 Å apart. Its largest moments, in μB, are 0.13 on In and 0.13 on In.", "energy_eV": {"HSE06": 1134.765}, "of_which_Kumagai_Oba_correction_eV": 0.046}, {"method": "HSE06", "charge": 0, "stable_for_fermi_levels_eV": [2.89, 2.98], "net_spin_μB": 0, "structure": "A 4-fold site of O is empty. A 4-fold site of O is empty. The two empty sites are 2.61 Å apart.", "energy_eV": {"HSE06": 1137.432}, "of_which_Kumagai_Oba_correction_eV": 0, "nearest_atoms": ["Ga -0.55 -0.31 1.45", "Ga 0.55 0.31 -1.45", "Zn 0.81 2.17 1.30", "Zn -0.81 -2.17 -1.30", "Zn -2.31 0.38 -1.29", "Zn 2.31 -0.38 1.29", "O 2.28 -0.46 -0.97", "O 0.74 2.19 -0.98", "O -2.28 0.46 0.97", "O -0.74 -2.19 0.98", "O -0.81 -0.47 3.32", "O 0.81 0.47 -3.32"], "next_state_found": {"method": "HSE06", "higher_by_eV": {"HSE06": 0.25}, "net_spin_μB": 0, "structure": "A 4-fold site of O is empty. A 4-fold site of O is empty. The two empty sites are 3.30 Å apart."}}], "search": {"charges_tried": [-2, -1, 0, 1, 2, 3, 4], "r2SCAN_relaxations_in_the_small_cell": 453, "r2SCAN_relaxations_in_the_main_cell": 58, "HSE06_relaxations": 22}, "host_crystal": {"lattice": "relaxed in r²SCAN", "primitive_cell_Å": ["6.6339 0.0247 0.0277", "-1.6478 2.8541 0.0000", "1.6985 0.9806 8.6079"], "atoms_Å": ["Ga 1.6543 2.8578 0.0470", "In 1.6927 2.8800 5.5759", "Ga 0.0327 1.9216 2.4968", "O 1.6350 2.8467 2.2002", "O 0.0520 1.9327 0.3436", "O 6.6606 1.9428 4.4664", "O 5.0066 0.9878 6.7130", "Zn 1.6929 0.9774 8.5639", "In 5.0097 2.8923 5.5897", "Zn 3.3403 1.9285 2.5878", "O 5.0529 2.9173 2.3209", "O 3.2680 1.8868 0.2505", "O 3.3670 1.9440 4.5695", "O 1.6662 0.9620 6.5822"], "static_permittivity_in_r2SCAN_xx_yy_zz": [9.2, 9.1, 17.2], "supercells": {"small": {"atoms": 84, "nearest_image_Å": 9.9}, "main": {"atoms": 168, "nearest_image_Å": 13.2, "matrix": [[-2, -3, 1], [0, 3, -1], [-1, -3, -1]], "k_point": [0.147, 0.187, -0.292]}, "large": {"atoms": 336, "nearest_image_Å": 17.3}}}, "notes_on_the_results": {"notes_with_values_in_HSE06_unless_they_name_another_method": ["v_O–v_O(+4) moves, in r²SCAN, by +0.23 eV in the large cell, so its energy isn't converged with the size.", "v_O–v_O(+4) fits a point charge poorly, so its correction may be off by 0.2 eV, by a rough estimate."]}, "run_times": ["search of many r²SCAN relaxations, four at a time, in the small cell, 10 runs (82 to 83 atoms): 662 to 1,635 s each on 16 vCPUs (AMD EPYC).", "r²SCAN relaxation, in the main cell, 59 runs: 64 to 652 s each on 8 vCPUs (AMD EPYC, Intel Xeon).", "HSE06 band edges, in the primitive cell (14 atoms): 20 s on 32 vCPUs (AMD EPYC).", "r²SCAN band edges, in the primitive cell, 2 runs (14 atoms): 8 to 75 s each on 32 vCPUs (AMD EPYC).", "HSE06 relaxation, in the main cell, 23 runs: 7 to 14 s each on one H100.", "r²SCAN relaxation, in the large cell: 64 s on 32 vCPUs (AMD EPYC).", "r²SCAN relaxation, in the large cell, 3 runs: 7 to 8 s each on one H100.", "PBE0 relaxation, in the main cell, 4 runs: 6 to 7 s each on one H100.", "PBE0 band edges, in the primitive cell (14 atoms): 19 s on 32 vCPUs (AMD EPYC)."]}